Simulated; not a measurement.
{"formula": "BaMgVF6", "space_group": "P-31c", "property": "relaxed structure and formation energy", "method": {"name": "r²SCAN+U (U = 1 eV on V)", "program": "dft", "known_error": "On oxides and halides with a U in our tests, it missed measured formation enthalpies by 0.03 eV per atom and volumes by 1% on average. Its competing phases and elements may have used one too. Put on one zero, their energies agreed within 0.13 meV per atom in nine of ten, but about one magnetic run in fifty ended in another state."}, "notes": ["A learned potential took the relaxation's first steps, and DFT finished it. No distortion of lower symmetry was looked for, except any that an order of spins or orbitals brings, so the crystal may be unstable against one.", "The hull is built from a list of measured and predicted phases of these elements, in the same method. Most of those were relaxed by a learned potential and then loosely by DFT, which in a few left the potential's cell as it was.", "The energies of the metals with a U, and of O₂, F₂ and Cl₂, each have a shift that is fitted to measured formation enthalpies.", "In our tests on fluorides of Cr and Co, the method favoured the metal's higher valence by about 0.2 eV per metal atom, which bears on the energy above the hull.", "The formation energy is relative to bcc Ba, hcp Mg, V's fitted energy and F₂'s fitted energy.", "Our list of phases has no other structure of this formula, so none was compared.", "In our tests on five chlorides and bromides, the gap in r²SCAN with a U was up to 1.5 eV too narrow. We have tested no fluoride, whose gap may be several eV too narrow.", "r²SCAN+U can choose the wrong magnetic order, or give one to a crystal that really has none."], "caution": "Some of these results are doubtful; see the notes after them.", "structure": {"cell": {"a": 5.41, "c": 11.091}, "sites": [["Ba", "2b", 0, 0, 0], ["Mg", "2c", "1/3", "2/3", 0.25], ["V", "2d", "2/3", "1/3", 0.25], ["F", "12i", 0.0132, 0.3782, 0.1498]], "relaxed_in": "r²SCAN+U (U = 1 eV on V)", "before_relaxation": {"source": "a calculated one from the Alexandria database", "space_group": "P-31c", "cell": {"a": 5.515, "c": 11.159}, "sites": [["Ba", "2b", 0, 0, 0], ["Mg", "2c", "1/3", "2/3", 0.25], ["V", "2d", "2/3", "1/3", 0.25], ["F", "12i", 0.0139, 0.3784, 0.1491]]}}, "values": {"formation_energy_eV_per_atom": -3.661, "energy_above_hull_meV_per_atom": 30, "band_gap_eV": 2.41, "gap_is_direct": true, "least_direct_gap_eV": 2.41, "density_g_per_cm3": 3.86, "volume_Å3_per_atom": 15.62, "magnetic_order": "ferromagnetic", "kind_of_order_is_decided_in_this_method": false, "net_moment_μB_per_formula_unit": 3.0, "dimensions_of_bonding": 3, "is_polar": false, "nearest_neighbours_Å": {"Mg–F": 1.99, "V–F": 2.09, "Ba–F": 2.61}, "neighbours": {"Ba": "6 F at 2.61 Å [BaF₆ octahedron, angles 84 to 96°]", "Mg": "6 F at 1.99 Å [MgF₆ octahedron, angles 82 to 95°]", "V": "6 F at 2.09 Å [VF₆ octahedron, angles 78 to 95°]", "F": "1 Mg at 1.99 Å, 1 V at 2.09 Å and 1 Ba at 2.61 Å"}, "shortest_distances_of_other_pairs_Å": {"Mg–V": 3.12}, "lowest_mixture_of_other_formulas": [{"formula": "Ba2Mg3F10", "space_group": "C2/m", "share_of_atoms": 0.556, "formation_energy_eV_per_atom": -4.002, "structure_is_from": "the Materials Project"}, {"formula": "Ba2V3F10", "space_group": "C2/m", "share_of_atoms": 0.278, "formation_energy_eV_per_atom": -3.486, "structure_is_from": "Alexandria"}, {"formula": "VF2", "space_group": "P4_2/mnm", "share_of_atoms": 0.167, "formation_energy_eV_per_atom": -2.998, "structure_is_from": "the Materials Project"}], "energy_above_that_mixture_meV_per_atom": 30}, "notes_on_the_results": {"notes": ["The lowest orders that were compared lie within 1 meV per magnetic atom of each other, so in this method the crystal would order only below about 10 K, if at all, unless other pairs of spins couple more strongly.", "Through its 6 F, Ba shares corners with 6 Mg and 6 V. Through its 6 F, Mg shares edges with 3 V, and corners with 6 Ba. Through its 6 F, V shares edges with 3 Mg, and corners with 6 Ba.", "The magnetic order is undecided, since the lowest states are too close to rank with confidence.", "The gap depends on the order: in r²SCAN+U and on the same k-points, another state, with opposed spins and no net moment, has a gap that is 0.10 eV wider.", "Occupations of the d shells' natural orbitals, out of 1 for each spin, with U = 1 eV on V: V, majority 1.00 × 3, 0.11 × 2 and minority 0.10 × 2, 0.04 × 2, 0.03.", "The band gap is direct, at Γ. Both edges of the gap belong to the majority spin. The valence bands are as high at a point near k = (0.67, −0.33, 0.08), to within 0.01 eV. Here k is in the reciprocal axes of the conventional cell."]}, "run_times": {"relaxation_and_ground_state": ["The learned potential PET-OMat, first guess at the structure, which DFT may not use (18 atoms): 9 s on 4 vCPUs (AMD EPYC).", "r²SCAN+U single point, 5 runs (18 atoms, spin-polarised): from 12 s (48 k-points, light settings) to 21 s (48 k-points) on 4 vCPUs (AMD EPYC), summing to 80 s.", "r²SCAN+U single point, 6 runs (spin-polarised): from 10 s (36 atoms, 25 k-points, light settings) to 19 s (36 atoms, 36 k-points, light settings) on 16 vCPUs (AMD EPYC), summing to 83 s.", "r²SCAN+U relaxation (18 atoms, 48 k-points, spin-polarised, 5 steps): 11 s on 16 vCPUs (AMD EPYC).", "r²SCAN+U single point (18 atoms, 48 k-points, light settings): 15 s on 4 vCPUs (AMD EPYC).", "r²SCAN+U single point with band energies, 2 runs (18 atoms, 196 k-points, spin-polarised): 13 s (bands at 15 k-points) and 16 s (bands at 36 k-points) on 16 vCPUs (AMD EPYC).", "Together these used 40 vCPU-minutes."]}}